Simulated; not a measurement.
{"formula": "MnB", "space_group": "Pnma", "property": "shifts of the vibrations at Γ with pressure", "method": {"name": "harmonic modes at Γ, from force constants by displacements in r²SCAN, in cells with 2% less and more volume, with the shape and atoms relaxed, in the same magnetic order", "program": "The DFT code, with our own scripts for the modes and their slopes", "known_error": "In our only test on a metal, Sb, the slope was nearly twice the measured one, while in 14 insulators without moments, half of 62 measured slopes, all under 10 cm⁻¹ per GPa, were met within 0.4."}, "notes": ["A Grüneisen parameter is −d ln ν/d ln V, and a slope is that times the frequency over the bulk modulus, both at zero pressure and 0 K.", "In our tests, two codes' Grüneisen parameters differed by up to 0.15 for lines above 170 cm⁻¹, and mostly by up to 0.4 for those from 90 to 150, and none under 90 was compared.", "The k-points can move a metal's low modes far: in our tests a denser mesh raised one by half in one metal, and made a large imaginary one real in another.", "The remaining notes are on the crystal's structure and ground state.", "r²SCAN can give a metal moments that are too large, or that the real one lacks, and can choose the wrong order."], "caution": "Some of these results are doubtful; see the notes after them.", "values": {"highest_mode_slope_cm-1_per_GPa": 3.6, "highest_mode_gruneisen_parameter": 1.26, "least_gruneisen_parameter_of_modes_from_50_cm-1": 1.26, "modes": [{"frequency_cm-1": 252, "symmetry": "B3g", "allowed_in": "Raman", "gruneisen_parameter": 1.46, "slope_cm-1_per_GPa": 1.4, "kinetic_energy_and_motion": "Mn 100%"}, {"frequency_cm-1": 256, "symmetry": "B1u", "allowed_in": "infrared", "gruneisen_parameter": 1.5, "slope_cm-1_per_GPa": 1.4, "kinetic_energy_and_motion": "Mn 96%"}, {"frequency_cm-1": 257, "symmetry": "Ag", "allowed_in": "Raman", "gruneisen_parameter": 1.74, "slope_cm-1_per_GPa": 1.7, "kinetic_energy_and_motion": "Mn 99%"}, {"frequency_cm-1": 273, "symmetry": "B3u", "allowed_in": "infrared", "gruneisen_parameter": 1.31, "slope_cm-1_per_GPa": 1.3, "kinetic_energy_and_motion": "Mn 86%"}, {"frequency_cm-1": 274, "symmetry": "Ag", "allowed_in": "Raman", "gruneisen_parameter": 2.03, "slope_cm-1_per_GPa": 2.1, "kinetic_energy_and_motion": "Mn 100%"}, {"frequency_cm-1": 278, "symmetry": "Au", "allowed_in": "neither Raman nor infrared", "gruneisen_parameter": 1.88, "slope_cm-1_per_GPa": 1.9, "kinetic_energy_and_motion": "Mn 99%"}, {"frequency_cm-1": 287, "symmetry": "B1g", "allowed_in": "Raman", "gruneisen_parameter": 1.37, "slope_cm-1_per_GPa": 1.5, "kinetic_energy_and_motion": "Mn 98%"}, {"frequency_cm-1": 304, "symmetry": "B2g", "allowed_in": "Raman", "gruneisen_parameter": 2.09, "slope_cm-1_per_GPa": 2.4, "kinetic_energy_and_motion": "Mn 99%"}, {"frequency_cm-1": 339, "symmetry": "B2g", "allowed_in": "Raman", "gruneisen_parameter": 1.68, "slope_cm-1_per_GPa": 2.1, "kinetic_energy_and_motion": "Mn 98%"}, {"frequency_cm-1": 484, "symmetry": "Au", "allowed_in": "neither Raman nor infrared", "gruneisen_parameter": 1.55, "slope_cm-1_per_GPa": 2.8, "kinetic_energy_and_motion": "B 99%"}, {"frequency_cm-1": 503, "symmetry": "B2u", "allowed_in": "infrared", "gruneisen_parameter": 1.65, "slope_cm-1_per_GPa": 3.1, "kinetic_energy_and_motion": "B 84%, Mn 16%"}, {"frequency_cm-1": 504, "symmetry": "B3u", "allowed_in": "infrared", "gruneisen_parameter": 1.97, "slope_cm-1_per_GPa": 3.7, "kinetic_energy_and_motion": "B 90%"}, {"frequency_cm-1": 515, "symmetry": "B1u", "allowed_in": "infrared", "gruneisen_parameter": 1.97, "slope_cm-1_per_GPa": 3.8, "kinetic_energy_and_motion": "B 88%"}, {"frequency_cm-1": 561, "symmetry": "Ag", "allowed_in": "Raman", "gruneisen_parameter": 1.35, "slope_cm-1_per_GPa": 2.8, "kinetic_energy_and_motion": "B 99%"}, {"frequency_cm-1": 579, "symmetry": "B1u", "allowed_in": "infrared", "gruneisen_parameter": 1.64, "slope_cm-1_per_GPa": 3.5, "kinetic_energy_and_motion": "B 92%"}, {"frequency_cm-1": 579, "symmetry": "B3u", "allowed_in": "infrared", "gruneisen_parameter": 1.68, "slope_cm-1_per_GPa": 3.6, "kinetic_energy_and_motion": "B 80%, Mn 20%"}, {"frequency_cm-1": 616, "symmetry": "B2g", "allowed_in": "Raman", "gruneisen_parameter": 1.34, "slope_cm-1_per_GPa": 3.1, "kinetic_energy_and_motion": "B 99%"}, {"frequency_cm-1": 641, "symmetry": "B2g", "allowed_in": "Raman", "gruneisen_parameter": 1.39, "slope_cm-1_per_GPa": 3.3, "kinetic_energy_and_motion": "B 98%; stretches B–B"}, {"frequency_cm-1": 642, "symmetry": "Ag", "allowed_in": "Raman", "gruneisen_parameter": 1.4, "slope_cm-1_per_GPa": 3.4, "kinetic_energy_and_motion": "B 99%; stretches B–B"}, {"frequency_cm-1": 772, "symmetry": "B1g", "allowed_in": "Raman", "gruneisen_parameter": 1.29, "slope_cm-1_per_GPa": 3.7, "kinetic_energy_and_motion": "B 98%; stretches B–B"}, {"frequency_cm-1": 776, "symmetry": "B3g", "allowed_in": "Raman", "gruneisen_parameter": 1.26, "slope_cm-1_per_GPa": 3.6, "kinetic_energy_and_motion": "B 100%; stretches B–B"}], "bulk_modulus_GPa": 268, "percent_change_of_axes_for_1_percent_of_volume": {"a": 0.43, "b": 0.26, "c": 0.31}}, "structure": {"cell": {"a": 5.482, "b": 2.957, "c": 4.107}, "sites": [["Mn", "4c", 0.1748, 0.25, 0.1225], ["B", "4c", 0.0339, 0.25, 0.6161]], "relaxed_in": "r²SCAN", "starting_structure": "a measured one from the Crystallography Open Database"}, "ground_state": {"method": "r²SCAN", "program": "dft", "energy_above_hull_meV_per_atom": 0, "magnetic_order": "ferromagnetic"}, "notes_on_the_results": {"notes": ["If it's really a metal, free electrons largely hide the infrared lines.", "A separate calculation of its harmonic spectrum, by frozen waves, found no imaginary mode at its own wavevectors."]}, "run_times": {"this_property": ["r²SCAN relaxation in a fixed cell, 6 runs (8 atoms, 1,296 k-points, spin-polarised): from 11 s (1 step) to 20 s (4 steps) on 16 vCPUs (AMD EPYC), summing to 92 s.", "r²SCAN finite-difference Γ-point phonons with their ground state, 3 runs (8 atoms, 1,296 k-points, spin-polarised): 4.7 to 5.1 min each on 16 vCPUs (AMD EPYC), summing to 15 min.", "Together these used 4.3 vCPU-hours."]}}